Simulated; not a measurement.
{"formula": "SnSeS", "space_group": "P3m1", "property": "point defect", "of": {"defect": "S vacancy"}, "method": {"name": "HSE06 supercell at one k-point, with the atoms held where r²SCAN+rVV10 left them after a search in PBEsol, and corrected for its size", "program": "VASP 6.6.1, with our DFT code for the band gap and the permittivities, and pydefect 0.10.1 for the correction", "known_error": "Seven anion vacancies' levels were 0.5 eV from measured ones on average."}, "notes": ["Charges from +2 to 0 were calculated, in a supercell of 54 atoms whose images lie 11.2 Å apart. There, at one mean-value k-point, away from Γ, VASP relaxed seven defect structures with PBEsol, and then, with r²SCAN+rVV10, the best at each charge that the defect held. A relaxation stops, often at its first step in the second functional, once it is predicted to gain under 4 meV more in the first or 8 meV in the second, and that gain is counted. One that runs out of steps may have up to 50 meV left. The size correction (after Kumagai and Oba) uses a static permittivity of 6.7 to 19.0 by axis.", "The remaining notes are on the crystal's structure and ground state.", "The gap in r²SCAN+rVV10 is typically 20 to 30% too narrow, by our tests.", "With spin–orbit coupling a gap in r²SCAN+rVV10 is usually too narrow, so it needn't be nearer the real one than the gap without."], "caution": "Some of these results are doubtful; see the notes after them.", "structure": {"cell": {"a": 3.744, "c": 6.097}, "sites": [["Sn", "1a", 0, 0, 0], ["Se", "1b", "1/3", "2/3", 0.2611], ["S", "1c", "2/3", "1/3", 0.7624]], "relaxed_in": "r²SCAN+rVV10", "starting_structure": "a calculated one from the Materials Project"}, "values": {"host_band_gap_eV": 1.62, "stable_charges": [2, 0], "further_charges_may_be_stable": true, "transition_levels": [{"charges": "+2/0", "above_valence_band_eV": 0.93, "below_conduction_band_eV": 0.7}]}, "ground_state": {"method": "r²SCAN+rVV10", "program": "our DFT code", "energy_above_hull_meV_per_atom": 14, "magnetic_order": "none"}, "notes_on_the_results": {"notes": ["VASP then ran HSE06 on three of the defect's structures and on the perfect cell, with the atoms held. Those are the states that were stable in r²SCAN or might become so, and the hybrid hasn't tested any other charge. The valence-band top is the perfect cell's highest level, moved by r²SCAN's step from its k-point to the true top, and the gap of 1.6 eV is HSE06's by our DFT code. These values leave out spin–orbit coupling, which narrows the ground state's gap by 0.12 eV.", "As the Fermi level rises through the gap, the defect's charge goes from +2 to 0. (+2/0) lies 0.93 eV above the valence-band top and 0.70 eV below the conduction-band bottom. It takes more than one electron at once, but there the charge +1 lies 0.02 eV higher, so near that a negative U isn't shown. No negative state was found to be stable in the gap.", "Counting from the valence-band top, the study from r²SCAN+rVV10's energies, in the same gap, has (+2/+1) at 0.82 eV; (+1/0) at 0.87 eV.", "At a charge of +2, its 3 nearest Sn (at first 2.60 Å away) move about 0.25 Å outwards. At a charge of 0, its 3 nearest Sn (at first 2.60 Å away) move by up to 0.4 Å outwards and 0.5 Å inwards.", "No run was made at a negative charge, since the search stops where PBEsol shows no level of the defect's own for more electrons, so such a state isn't ruled out.", "The remaining notes are on the crystal's structure and ground state.", "Another structure of this formula, one from OQMD in space group Pmn2_1, lies 9 meV per atom below the crystal."]}, "run_times": {"this_property": ["Our DFT code, r²SCAN single point, 2 runs (3 atoms): 6 s (144 k-points) and 11 s (600 k-points) on 4 vCPUs (AMD EPYC).", "Our DFT code, r²SCAN single point with band energies, 3 runs (3 atoms, 144 k-points): from 6 s (bands at 35 k-points) to 8 s (bands at 127 k-points) on 4 vCPUs (AMD EPYC), summing to 20 s.", "Our DFT code, HSE06 single point with band energies (3 atoms, 243 k-points, bands at 5 k-points): 41 s on 16 vCPUs (Intel Xeon).", "Our DFT code, r²SCAN single point with band energies (3 atoms, 288 k-points, bands at 4 k-points): 4 s on 4 vCPUs (Intel Xeon).", "Our DFT code, r²SCAN DFPT Γ-point phonons, permittivity and Born charges with their ground state (3 atoms, 243 k-points, further k-points of its own for the field's response): 44 s on 4 vCPUs (Intel Xeon).", "pydefect, finite-size charge corrections, 8 runs: 2 to 3 s each on 4 vCPUs (AMD EPYC), summing to 22 s.", "Its runs, timed or not, include those on the perfect crystal, and the semilocal search for the defect's structures."]}}